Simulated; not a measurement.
{"material": "amorphous SiO₂/largely crystalline HfO₂ with an oxide layer of 50% Ag and 50% Sr, at 10.9×10¹⁴ cations/cm²", "family": "thinner and thicker dipole layers between amorphous silica and largely crystalline hafnia", "design": {"dopant": "Ag", "codopant": "Sr", "share": 50, "cations": 12}, "added_cations_1e14_per_cm2": {"Ag": 5.44, "Sr": 5.44}, "method": "Learned potentials made this structure. NEP89 quenched the two films, and PET-MAD relaxed them, and then, with every mass set to 25 u, melted the middle of the stack at 5000 K, held it at 3200 K for 4.5 ps, cooled it to 1400 K in 9 ps and then to 100 K, and relaxed it. r²SCAN at 500 eV (PAW, Γ point, dipole correction) then relaxed it for up to 12 steps, towards 0.12 eV/Å. Atoms tagged 0 stayed where the potentials put them, and those tagged 2 moved as one body. The undoped stacks' and crystalline oxides' values were calculated beforehand in the DFT code, with the same PAW files. A threshold shift is the vacuum step of a blank, which is the same stack with a layer of HfO₂, less this stack's. The blank's layer has as many cations as this one. What HSE06 adds to the blank is taken from a blank with eight. No cell was tested for whether bonds still join the silica to the hafnia.", "check_against_measurements": "At this dose the method failed its check. With La, Al and Y, mean shifts from the blank were 0.37 V off, where predicting no shift gives 0.29, though the three came out in the measured order. From the stack with no layer, which wasn't the check's zero, they were 0.20 V off. The measured values were interpolated or scaled from other doses, and the other elements and quantities are unchecked at this one. No measured shift was compared for Ag. Measured with Sr alone, in other stacks: the most negative of five caps of unknown dose (Kirsch et al., Applied Physics Letters, 2008), whose shifts were 0.25 to 0.6 V in size (Sivasubramani et al., VLSI Symposium 2007).", "limits": "There is no silicon channel, gate metal or fixed charge, and the layer was put at the interface by hand. The potentials have no explicit long-range electrostatics. PET-MAD's energies favour large dipoles more than r²SCAN's do, so it probably exaggerates differences between layers. The slab's free faces can set its gap. The melt's height is fixed by an assumed volume for each oxide, which the added thickness mostly repeats.", "note": "This is one small glass. Its step scatters from glass to glass by 0.6 to 1.2 V, depending on the layer, so only the mean of many is a prediction. A state's shares are as the DFT code divides it among the atoms, and another division would give other shares.", "zero_of_the_shifts": "The blank only adds HfO₂ to HfO₂, which should shift nothing, yet its vacuum step lies 0.41 ± 0.05 V from that of the stack with no layer, for an unknown cause. So the zero of these shifts is unsure by about that much, and those from the blank were mostly more negative than the measured ones.", "threshold_shift_of_all_cells_V": {"mean": -1.502, "standard_error": 0.084, "cells": 121, "mean_from_the_stack_with_no_layer": -1.075}, "r2SCAN": {"vacuum_step_hafnia_less_silica_eV": -0.599, "slab_gap_eV": 2.596, "highest_filled_state_shares": {"O": 0.38, "Si": 0.01, "Hf": 0.01, "Sr": 0.01, "Ag": 0.59}, "lowest_empty_state_shares": {"O": 0.46, "Si": 0.04, "Hf": 0.01, "Sr": 0.08, "Ag": 0.41}, "threshold_shift_V": -0.871, "largest_force_left_eV_per_angstrom": 0.172, "dopants": {"Ag": {"effective_coordination_number": 2.38, "oxygen_bond_angstrom": 2.185, "share_of_its_oxygens_on_Si": 0.8, "share_of_its_oxygens_on_Hf": 0.1}, "Sr": {"effective_coordination_number": 5.01, "oxygen_bond_angstrom": 2.515, "share_of_its_oxygens_on_Si": 0.4, "share_of_its_oxygens_on_Hf": 0.64}}, "Si_O_Si_bridges": 42, "oxygens_on_one_Si": 12, "O_O_bonds": 0}, "structure_from_the_learned_potentials": {"cell_angstrom": [10.5, 10.5, 30.0], "elements": "O O O O O Si Si O Si Si Si O Si Si O O O Si O Si Si O O Si Si Si O O O O O Si O O O O O O O O Si O O O Si O O O O O O O O Si O O O Si Si O Si Si Si O Si O Si O O O O O Hf O O O Hf O Hf O O O O O O O Hf O O O Hf Hf O O O O Hf O O O O O O Hf Hf O Hf O Hf O O Hf O O Hf Hf O O Hf O Hf O Hf O Hf O Hf O O Hf O Hf O O Hf O O O O O O O Hf Hf Sr O Sr O Ag Ag Sr O Sr O O O Ag Ag O O Sr O Ag Ag Sr", "tags": "101011000000111100101101001100010011001110100001010111001011010010110110211222221212112212212221212111111112222111222112211211122212121221211211111111111111111111111", "positions_angstrom": [[9.294, 7.321, 10.246], [6.463, 9.793, 5.311], [8.404, 5.902, 12.411], [7.145, 3.904, 5.692], [0.22, 2.583, 13.69], [9.32, 0.741, 9.065], [5.062, 9.721, 6.15], [4.737, 3.018, 6.235], [2.286, 0.317, 6.229], [1.471, 7.931, 7.498], [6.609, 5.971, 8.585], [3.157, 4.156, 7.965], [3.373, 6.622, 14.383], [8.479, 6.024, 10.815], [1.146, 8.125, 9.117], [3.43, 5.134, 13.725], [5.326, 6.929, 8.21], [5.747, 4.28, 6.427], [2.066, 7.477, 13.798], [3.699, 2.698, 7.425], [10.468, 8.44, 10.231], [5.211, 3.245, 10.98], [3.79, 0.089, 5.593], [9.87, 4.291, 17.25], [8.681, 3.822, 6.26], [6.807, 9.943, 8.579], [9.891, 9.949, 9.888], [2.347, 9.924, 12.599], [4.597, 8.189, 6.04], [6.177, 4.528, 7.978], [0.676, 4.201, 8.604], [4.13, 2.345, 10.24], [8.748, 3.639, 7.88], [8.982, 10.395, 5.372], [2.441, 5.569, 10.198], [6.954, 5.998, 10.163], [1.889, 9.407, 6.941], [8.011, 6.479, 7.864], [9.808, 2.146, 9.789], [7.691, 0.754, 8.995], [2.183, 4.334, 9.263], [4.516, 2.015, 8.644], [4.538, 9.169, 11.129], [9.978, 0.842, 7.588], [9.97, 1.032, 5.973], [5.452, 10.163, 7.689], [8.366, 7.775, 5.549], [2.559, 2.94, 10.139], [2.732, 6.909, 7.246], [0.577, 8.381, 11.729], [0.962, 0.732, 5.365], [0.428, 9.379, 14.325], [6.64, 0.374, 11.533], [1.286, 8.788, 13.139], [9.45, 2.54, 5.613], [2.49, 1.681, 7.103], [6.502, 8.91, 15.238], [7.912, 9.303, 5.89], [6.25, 9.381, 11.278], [6.682, 8.896, 9.795], [9.066, 6.73, 6.604], [5.714, 8.728, 13.91], [4.341, 6.862, 6.9], [4.889, 5.607, 5.996], [3.846, 10.231, 12.16], [9.337, 5.275, 5.922], [9.743, 3.671, 9.138], [6.601, 8.421, 12.538], [0.046, 7.358, 6.934], [4.674, 7.458, 13.89], [9.214, 4.656, 10.29], [7.828, 9.237, 7.524], [9.518, 9.478, 23.149], [1.561, 5.781, 20.37], [9.121, 0.755, 19.027], [0.131, 0.728, 22.869], [6.85, 7.727, 24.24], [5.699, 2.477, 24.679], [4.259, 2.476, 23.159], [2.89, 9.469, 24.621], [9.211, 9.509, 20.954], [0.446, 5.978, 24.685], [3.896, 4.038, 18.816], [5.699, 5.981, 24.679], [5.178, 2.313, 17.116], [9.262, 2.493, 20.955], [6.851, 4.228, 24.245], [2.889, 5.972, 24.633], [3.952, 9.486, 21.096], [0.132, 4.226, 22.872], [9.516, 2.478, 23.151], [2.645, 7.737, 20.489], [2.853, 0.726, 22.674], [5.379, 4.226, 22.863], [2.89, 2.468, 24.638], [3.248, 6.423, 15.975], [9.517, 5.978, 23.148], [4.029, 2.477, 21.002], [0.447, 2.475, 24.689], [8.608, 4.295, 16.306], [6.7, 2.504, 20.725], [3.95, 0.675, 19.106], [9.148, 7.761, 19.052], [7.833, 4.195, 20.438], [10.434, 6.227, 19.319], [1.529, 2.716, 20.456], [10.488, 9.511, 19.209], [5.38, 7.724, 22.853], [4.262, 5.974, 23.158], [2.856, 7.714, 22.673], [8.138, 2.481, 24.617], [7.752, 7.76, 20.521], [3.886, 8.036, 18.986], [3.992, 6.007, 21.008], [1.599, 7.723, 24.258], [1.597, 4.223, 24.265], [8.107, 4.228, 22.66], [6.826, 3.763, 18.539], [5.25, 2.37, 19.15], [8.106, 0.732, 22.66], [6.847, 0.728, 24.242], [9.295, 5.952, 20.995], [2.577, 0.74, 20.548], [8.138, 9.478, 24.609], [2.94, 4.271, 20.581], [1.192, 0.706, 18.99], [7.8, 0.716, 20.584], [2.854, 4.215, 22.681], [0.448, 9.475, 24.686], [4.264, 9.474, 23.151], [6.48, 0.603, 18.948], [1.599, 0.724, 24.26], [10.223, 9.57, 17.211], [0.135, 7.728, 22.864], [6.98, 2.986, 16.492], [5.699, 9.478, 24.672], [8.139, 5.981, 24.612], [0.218, 5.668, 17.289], [8.109, 7.725, 22.657], [6.575, 8.185, 18.804], [9.473, 4.267, 18.934], [5.377, 0.728, 22.857], [10.474, 2.27, 19.278], [5.209, 9.526, 19.51], [1.101, 7.812, 16.322], [6.832, 5.92, 20.404], [5.292, 6.132, 18.574], [1.496, 9.468, 20.741], [1.754, 3.938, 13.632], [9.496, 4.179, 13.114], [6.115, 2.078, 12.948], [0.27, 2.928, 17.271], [7.712, 9.718, 17.068], [7.919, 1.416, 15.893], [4.799, 10.142, 13.505], [3.842, 1.153, 11.387], [0.98, 2.065, 11.679], [6.897, 5.161, 13.726], [1.19, 7.796, 18.9], [6.649, 9.495, 20.98], [3.633, 3.9, 16.18], [5.945, 3.755, 14.972], [3.445, 7.413, 10.377], [4.538, 5.231, 11.697], [10.291, 0.98, 15.494]]}, "structure_after_r2SCAN": {"cell_angstrom": [10.5, 10.5, 30.0], "elements": "O O O O O Si Si O Si Si Si O Si Si O O O Si O Si Si O O Si Si Si O O O O O Si O O O O O O O O Si O O O Si O O O O O O O O Si O O O Si Si O Si Si Si O Si O Si O O O O O Hf O O O Hf O Hf O O O O O O O Hf O O O Hf Hf O O O O Hf O O O O O O Hf Hf O Hf O Hf O O Hf O O Hf Hf O O Hf O Hf O Hf O Hf O Hf O O Hf O Hf O O Hf O O O O O O O Hf Hf Sr O Sr O Ag Ag Sr O Sr O O O Ag Ag O O Sr O Ag Ag Sr", "tags": "101011000000111100101101001100010011001110100001010111001011010010110110211222221212112212212221212111111112222111222112211211122212121221211211111111111111111111111", "positions_angstrom": [[9.283, 7.401, 10.04], [6.463, 9.793, 5.311], [8.434, 6.279, 12.318], [7.145, 3.904, 5.692], [-0.203, 2.709, 13.263], [9.281, 0.812, 9.045], [5.062, 9.721, 6.15], [4.737, 3.018, 6.235], [2.286, 0.317, 6.229], [1.471, 7.931, 7.498], [6.609, 5.971, 8.585], [3.157, 4.156, 7.965], [2.965, 6.942, 14.313], [8.494, 6.157, 10.728], [1.158, 8.199, 9.097], [2.728, 5.483, 13.679], [5.326, 6.929, 8.21], [5.747, 4.28, 6.427], [1.838, 8.032, 13.821], [3.699, 2.698, 7.425], [10.432, 8.523, 10.138], [5.171, 3.487, 10.852], [3.79, 0.089, 5.593], [9.252, 5.002, 16.79], [8.681, 3.822, 6.26], [6.807, 9.943, 8.579], [9.864, 10.032, 9.85], [2.172, 10.201, 12.232], [4.597, 8.189, 6.04], [6.177, 4.528, 7.978], [0.676, 4.201, 8.604], [4.138, 2.472, 10.2], [8.748, 3.639, 7.88], [8.982, 10.395, 5.372], [2.367, 5.632, 10.155], [6.956, 6.04, 10.146], [1.889, 9.407, 6.941], [8.011, 6.479, 7.864], [9.749, 2.202, 9.79], [7.653, 0.789, 8.962], [2.171, 4.366, 9.249], [4.516, 2.015, 8.644], [4.467, 9.296, 11.03], [9.978, 0.842, 7.588], [9.97, 1.032, 5.973], [5.452, 10.163, 7.689], [8.366, 7.775, 5.549], [2.548, 2.988, 10.124], [2.732, 6.909, 7.246], [0.425, 8.479, 11.67], [0.962, 0.732, 5.365], [0.188, 9.987, 14.001], [6.617, 0.409, 11.606], [1.069, 9.201, 12.957], [9.45, 2.54, 5.613], [2.49, 1.681, 7.103], [6.068, 8.843, 15.252], [7.912, 9.303, 5.89], [6.174, 9.446, 11.287], [6.678, 8.944, 9.832], [9.066, 6.73, 6.604], [5.401, 8.746, 13.853], [4.341, 6.862, 6.9], [4.889, 5.607, 5.996], [3.752, 10.368, 12.038], [9.337, 5.275, 5.922], [9.73, 3.725, 9.147], [6.394, 8.458, 12.559], [0.046, 7.358, 6.934], [4.373, 7.478, 13.718], [9.214, 4.748, 10.273], [7.828, 9.237, 7.524], [8.769, 10.245, 22.689], [0.817, 6.469, 19.87], [8.433, 1.507, 18.544], [-0.618, 1.495, 22.41], [6.1, 8.495, 23.78], [4.949, 3.245, 24.219], [3.51, 3.243, 22.7], [2.141, 10.237, 24.162], [8.487, 10.289, 20.506], [-0.303, 6.746, 24.225], [3.201, 4.756, 18.398], [4.95, 6.748, 24.219], [4.456, 3.013, 16.667], [8.542, 3.248, 20.488], [6.101, 4.996, 23.785], [2.14, 6.74, 24.173], [3.231, 10.232, 20.626], [-0.618, 4.993, 22.413], [8.766, 3.245, 22.692], [1.951, 8.474, 20.032], [2.104, 1.494, 22.214], [4.629, 4.993, 22.404], [2.14, 3.236, 24.178], [2.874, 6.81, 15.908], [8.768, 6.745, 22.688], [3.316, 3.222, 20.551], [-0.303, 3.242, 24.229], [8.017, 4.793, 15.828], [5.981, 3.254, 20.284], [3.239, 1.442, 18.642], [8.413, 8.531, 18.613], [7.101, 4.944, 19.96], [9.684, 6.966, 18.862], [0.826, 3.455, 20.02], [9.798, 10.26, 18.823], [4.631, 8.491, 22.394], [3.512, 6.741, 22.699], [2.107, 8.481, 22.214], [7.388, 3.249, 24.157], [6.997, 8.484, 20.068], [3.14, 8.815, 18.481], [3.24, 6.784, 20.552], [0.849, 8.49, 23.799], [0.847, 4.99, 23.805], [7.357, 4.995, 22.2], [6.146, 4.465, 18.061], [4.559, 3.122, 18.726], [7.357, 1.499, 22.2], [6.098, 1.496, 23.783], [8.544, 6.694, 20.52], [1.873, 1.502, 20.094], [7.388, 10.246, 24.15], [2.223, 5.032, 20.143], [0.493, 1.457, 18.537], [7.094, 1.465, 20.122], [2.104, 4.983, 22.221], [-0.302, 10.243, 24.226], [3.514, 10.242, 22.691], [5.786, 1.349, 18.483], [0.849, 1.491, 23.801], [9.615, 10.21, 16.798], [-0.615, 8.496, 22.405], [6.29, 3.581, 16.032], [4.949, 10.245, 24.213], [7.389, 6.749, 24.152], [-0.489, 6.431, 16.817], [7.359, 8.493, 22.198], [5.84, 8.927, 18.379], [8.786, 4.987, 18.446], [4.627, 1.495, 22.398], [9.782, 3.026, 18.849], [4.491, 10.286, 19.05], [0.706, 8.542, 16.091], [6.09, 6.651, 19.889], [4.59, 6.905, 17.893], [0.786, 10.23, 20.304], [1.262, 4.133, 13.201], [9.07, 4.396, 13.11], [6.168, 2.31, 12.85], [-0.228, 3.712, 16.856], [7.117, 10.295, 16.731], [7.16, 1.958, 15.318], [4.515, 10.145, 13.466], [3.96, 1.318, 11.379], [0.969, 1.846, 11.59], [6.61, 5.67, 13.32], [0.461, 8.523, 18.533], [5.922, 10.256, 20.525], [2.569, 4.316, 16.088], [5.468, 4.248, 14.404], [3.508, 7.372, 10.454], [4.095, 4.977, 12.011], [9.681, 1.496, 15.179]]}, "run_times": ["melt and quench of 2 cells with the learned potential PET-MAD, 64 runs (165 atoms): 2,866 to 7,043 s each on 4 vCPUs (AMD EPYC, Intel Xeon).", "r²SCAN relaxation, 124 runs (165 atoms): 115 to 1,288 s each on 16 vCPUs (AMD EPYC, Intel Xeon).", "HSE06 single point, 4 runs (165 atoms): 513 to 999 s each on 16 vCPUs (AMD EPYC, Intel Xeon)."]}